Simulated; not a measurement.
{"formula": "RuAuZn", "space_group": "P4/nmm", "property": "optical response and colour of a metal", "method": {"name": "r²SCAN", "program": "dft", "known_error": "In our tests on 21 metals, its reflectance near 633 nm missed the measured one by 4 percentage points in the median, but by 19 to 28 in copper, TiN and AuAl₂, and in an earlier test by 38 in VN."}, "notes": ["The spectrum is that of independent particles, without local fields or spin–orbit coupling. The free electrons' damping isn't calculated, but taken as 0.1 eV. The transitions between bands are smeared by 0.1 eV, and their lifetimes, which would smooth peaks and dips, are left out.", "A reflectance is a flat surface's at normal incidence, and the colour is that of its mirror reflection in daylight. They and ε are means over polarisations. The film is free-standing and has that mean ε, and the sunlight is AM1.5G. The sphere is far smaller than the wavelength, and a value for a range is a mean over photon energy. The dip is the lowest clear local minimum from 390 to 750 nm, and its place is only rough.", "r²SCAN puts the filled d bands of Au too high, so any transitions from them begin too low, in a true metal by some tenths of an eV.", "The lowest plasmon is taken as the first energy at which ε₁ rises through zero with an ε₂ under 2, or under 5 if that zero is sharp."], "values": {"unscreened_plasma_energy_of_free_electrons_eV": 5.31, "least_unscreened_plasma_energy_over_polarisations_eV": 3.05, "polarisation_of_plasmon_and_onset": "across c", "lowest_plasmon_eV": null, "interband_onset_eV": null, "reflectance_percent": {"450 nm": 66, "550 nm": 62, "633 nm": 67, "650 nm": 68}, "permittivity_at_633_nm": {"ε1": -11, "ε2": 29}, "dip_in_reflectance": {"wavelength_nm": 560, "reflectance_percent": 62}, "interband_ε2": {"0.5 eV": 28, "0.75 eV": 30, "1 eV": 46, "1.25 eV": 44, "1.5 eV": 56, "2 eV": 27, "3 eV": 19, "5 eV": 7.0}, "plasmonic_quality_−ε1/ε2_at_633_nm": 0.37, "colour_CIELAB": {"L*": 83, "a*": 3, "b*": -1, "C*": 3}, "sunlight_absorbed_by_an_opaque_piece_percent": 34, "daylight_through_a_10_nm_film_percent": 15, "width_of_hyperbolic_range_eV": 0.28, "absorption_of_a_small_sphere_in_water_um2_per_um3": {"400 to 700 nm": 10, "700 to 1350 nm": 3.1}, "mean_interband_ε2_from_800_to_2500_nm": 40}, "structure": {"origin_choice": 2, "cell": {"a": 2.8, "c": 11.422}, "sites": [["Ru", "2c", 0.25, 0.25, 0.071], ["Au", "2c", 0.25, 0.25, 0.3996], ["Zn", "2c", 0.25, 0.25, 0.7703]], "relaxed_in": "r²SCAN", "starting_structure": "a calculated one from the Alexandria database"}, "ground_state": {"method": "r²SCAN", "program": "dft", "energy_above_hull_meV_per_atom": 43, "magnetic_order": "none"}, "notes_on_the_results": {"notes": ["The free electrons' plasma energy is 5.31 eV (6.1 across c and 3.1 along c). The plasmon is given for light polarised across c, where the crystal conducts best. That polarisation's ε₁ first rises through zero at 1.01 eV, but with an ε₂ of 26 that is too damped to count as a plasmon. That polarisation has no plasmon up to 24 eV.", "Up to 8 eV, the mean ε₂ of the transitions between bands has a local peak of 56 at 1.5 eV. For light polarised across c, the ε₂ of the transitions between bands is already over 1 at 0.3 eV, the lowest energy that is looked at, so no onset is given.", "Between 0.5 and 5 eV, a small sphere of it in water absorbs with its most prominent peak at 4.80 eV, where its cross-section for each volume is 79 μm² per μm³ and ε is −3.2 + 5.7i for the polarisation that absorbs most. The sphere's plasmon needs ε₁ near −3.5 and a small ε₂.", "From 0.48 eV to 0.76 eV the crystal is hyperbolic: ε₁ is negative for one polarisation and positive for another, and in both larger in size than ε₂. The loss matters least at 0.59 eV, where ε is −82 + 35i across c and 59 + 46i along c. Its lower end is set by the positive ε₁, and just beyond it ε is 40 + 41i along c. Its upper end is set by the positive ε₁, and just beyond it ε is 65 + 66i along c."]}, "run_times": {"this_property": ["r²SCAN single point with independent-particle optics (6 atoms, 676 k-points, 338-point k-mesh for the optics, 86 bands, k·p interpolation between the k-points): 38 s on 4 vCPUs (AMD EPYC)."]}}